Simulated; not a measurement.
{"formula": "FeCo4Ir", "space_group": "P4/mmm", "property": "Mössbauer parameters", "of": {"nucleus": "193Ir"}, "method": {"name": "r²SCAN", "program": "dft", "known_error": "These runs use the DFT code's usual PAW data, as the ground state did."}, "notes": ["The hyperfine field rests on the calculated magnetic order, leaves out its orbital and dipolar parts, which can be as large, and isn't given as a value. It has hardly been tested at this nucleus, and may be several times off.", "Spin–orbit coupling is left out, which can move the gradients at and beside Ir. In our tests it moved some heavy elements' by next to nothing, and Bi's in Bi₂Se₃ by over half.", "The gradients are those of the magnetic state, whose order, uneven filling of the orbitals or slight distortion can give a site a gradient or an asymmetry that the structure's symmetry forbids.", "The remaining notes are on the crystal's structure and ground state.", "r²SCAN puts the magnetic metals Cr, Fe and Co too low in energy beside many of their compounds, so one that has been made can seem unstable, most of all where that element is among its competing phases.", "The magnetic orders were compared without spin–orbit coupling, which is strong on Ir, and can change which is lowest.", "r²SCAN can give a metal moments that are too large, or that the real one lacks, and can choose the wrong order."], "caution": "The crystal's structure or ground state is in some doubt; see the notes after the results.", "values": {"sites": {"Ir": {"isomer_shift_mm_per_s": 0.14, "quadrupole_splitting_mm_per_s": 0.72, "Vzz_1e21_V_per_m2": 4.65, "asymmetry": 0, "Vzz_axis": "along c", "contact_hyperfine_field_T": null}}}, "structure": {"cell": {"a": 2.84, "c": 8.798}, "sites": [["Fe", "1a", 0, 0, 0], ["Co", "2g", 0, 0, 0.3175], ["Co", "2h", 0.5, 0.5, 0.1607], ["Ir", "1d", 0.5, 0.5, 0.5]], "relaxed_in": "r²SCAN", "starting_structure": "a calculated one from the Alexandria database"}, "ground_state": {"method": "r²SCAN", "program": "dft", "energy_above_hull_meV_per_atom": 23, "magnetic_order": "ferromagnetic"}, "notes_on_the_results": {"notes": ["The parameters are for atoms at rest. Velocities are for the γ ray of 73 keV. The splitting has the sign of eQVzz, for the ground level's tabulated quadrupole moment Q of +751 mb (Stone, IAEA, INDC(NDS)-0833, 2021).", "At Ir the calculation gives a contact hyperfine field of −81.9 T, counted as positive along the crystal's net spin moment.", "By Löwdin's projections in the DFT code, Ir's d orbitals hold 8.09 electrons, and dxy + dx²−y² − (dxz + dyz)/2 − dz² is −0.06, with z along the axis of Vzz. These counts move charge from anions to cations, so they compare only between sites with like neighbours, and to about 0.03 electron. A positive imbalance makes Vzz more positive, but uneven p orbitals, which aren't counted, often outweigh it.", "The isomer shift is against Ir metal, from the density at the nucleus by a straight line that is fitted to the measured shifts of 7 sites. So few sites make the known error itself unsure, and five of them are complex ions, which we calculated in salts of our own choice.", "The remaining notes are on the crystal's structure and ground state.", "The crystal's relaxation moved far from the starting structure.", "The crystal's relaxation began in space group Pmmm with 6 atoms in the primitive cell, and ended within 0.03 Å of the higher symmetry of space group P4/mmm."]}, "run_times": {"this_property": ["r²SCAN single point with electric field gradients (6 atoms, 5,400 k-points, spin-polarised): 1.9 min on 4 vCPUs (Intel Xeon).", "r²SCAN single point with electric field gradients on a coarser k-mesh as a check (6 atoms, 2,420 k-points, spin-polarised): 3.2 min on 4 vCPUs (Intel Xeon).", "r²SCAN single point (6 atoms, 1,152 k-points, spin-polarised): 45 s on 4 vCPUs (AMD EPYC).", "Together these used 24 vCPU-minutes."]}}